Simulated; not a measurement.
{"formula": "GaAlP2", "space_group": "P-4m2", "property": "barrier to an ion's migration", "of": {"ion": "Al", "charge": 3, "mechanism": "vacancy", "path": "the easiest that leads in all three directions"}, "method": {"name": "r²SCAN in a supercell, on paths from nudged elastic bands in the learned potential PET-MAD", "program": "The DFT code, with UPET 0.3.1 and ASE 3.30 for the paths"}, "notes": ["The barrier is the least energy, above the lowest form of one isolated vacancy, at which the hops that were found join into one network in three directions. The energy to make the vacancy, its binding to other defects, and zero-point motion are left out.", "The supercell has 64 atoms and repeats every 10.9 Å, with the crystal's lattice held. The vacancy is made by removing Al³⁺, against a uniform background charge, so no polaron goes with it. A real vacancy may take a lower charge than that.", "The potential's own figures and the size corrections come from structures that the learned potential PET-MAD relaxed and DFT didn't. The potential was trained on r²SCAN, and has no notion of charge.", "Each energy has its own size correction, for the strain between the defect and its periodic copies, which the potential finds in a cell of 320 atoms. By a sum over point charges, the charge's interaction with its copies makes the barrier too high by about 2.3 eV divided by the static permittivity, which wasn't calculated.", "The search follows a limited number of forms and hops, and can miss a lower path.", "Fixed settings of the search for hops, unless a run says otherwise: BFGS relaxes the defect's forms to 0.015 eV/Å or for 150 steps, whichever comes first. Each hop is first relaxed halfway along, in up to 5 of the roomiest ways past the atoms in between. Only hops that may bear on a barrier, and a few more, get a band, by one of those ways. Another way gets one only if its middle lies below that band's top, so a lower way can be missed. A band starts with 5 to 9 images between its ends, and has springs of 1 eV/Å² and the improved tangent. FIRE moves it to 0.3 eV/Å or for 25 steps, and then, with its top image climbing and looser limits for the others, to 0.04 eV/Å or for 80 steps. A band that passes a resting place is split there. A top image that hasn't settled is then moved on its own, by BFGS. A hop is given up if its ends relax to other places, if over 0.12 eV/Å is left on its top image, or if an atom jumps over 2.2 Å between images. In a larger cell BFGS relaxes each form and saddle to 0.01 eV/Å or for 110 steps, with a saddle kept from moving along its band. Any band still running 120 minutes into the search is stopped, and so is any relaxation at 180 minutes.", "Fixed settings of DFT's correction of a hop: it takes up to 10 quasi-Newton steps, which start from the potential's force constants and move no atom over 0.2 Å. They end once the next is predicted to change the energy by under 0.02 eV, or 0.06 after the last that is allowed, and that change is added. A saddle whose first forces reach 0.15 eV/Å (rms) is also tested by a step off it, if any step is left.", "The remaining notes are on the crystal's structure and ground state.", "The gap in r²SCAN is typically 20 to 30% too narrow, by our tests."], "caution": "Some of these results are doubtful; see the notes after them.", "structure": {"cell": {"a": 3.867, "c": 5.464}, "sites": [["Ga", "1a", 0, 0, 0], ["Al", "1c", 0.5, 0.5, 0.5], ["P", "2g", 0, 0.5, 0.2501]], "relaxed_in": "r²SCAN", "starting_structure": "a calculated one from the Materials Project"}, "values": {"barrier_in_all_three_directions_by_its_own_sites_alone_eV": 3.32, "hops_calculated_in_DFT": [{"between": "two Al sites", "length_Å": 5.46, "direction": "along c", "saddle_above_the_lowest_form_eV": 3.32}], "neighbours_of_the_moving_ion": {"at_the_limiting_saddle": "2 P at 2.23 Å, 2 more P at 2.79 to 2.90 Å and 4 Ga at 3.00 to 3.07 Å", "nearest_other_atom_there": "P at 3.46 Å", "nearest_P_there_had_they_not_moved": "1.98 Å", "nearest_P_when_it_is_on_its_lattice_site": "4 at 2.37 Å"}, "size_correction_in_the_barrier_eV": -0.09, "by_the_learned_potential_alone": {"barrier_in_all_three_directions_by_its_own_sites_alone_eV": 3.37, "energies_along_the_limiting_hop_without_size_correction_eV": [0.0, 0.48, 2.33, 3.45, 3.21, 3.13, 3.23, 3.46, 2.33, 0.45, 0.0], "limiting_hop_bows_by_Å": 0.0}}, "ground_state": {"method": "r²SCAN", "program": "dft", "energy_above_hull_meV_per_atom": 4, "magnetic_order": "none"}, "notes_on_the_results": {"notes": ["Only hops between Al's own sites were tried, and the limiting one is 5.46 Å long, while Ga has like sites 3.86 Å from them. A path by way of those is probably lower, so this needn't be Al's real barrier. In three zinc-blende alloys, an ion's barrier by such long hops was 1.7 to 2.3 times that by short ones, at a composition where it had most of the sites.", "The path also needs 1 other kind of hop, with a lower saddle, which this calculation left to the potential.", "In the potential, and before any correction for the cell's size, the limiting hop has a resting place on the way, 0.33 eV below the saddle.", "On the potential's vacancy and saddle, r²SCAN found forces of 0.15 eV/Å (rms). Relaxing them in r²SCAN moved atoms by up to 0.06 Å. That took 1 step for the vacancy and 1 step for the saddle.", "Of 3 candidate hops, the potential has a finished band for each. With no correction for the cell's size, it has the limiting hop's top at 3.46 eV. The lowest hops that this calculation left to the potential are one of 3.87 Å along a, with its top at 1.38 eV; one of 5.47 Å along ⟨110⟩, at 3.61 eV.", "No barrier is given for the easiest path, since DFT didn't settle the saddle in 10 steps from the learned potential's structure.", "The potential's own barrier is rough, as any over 3 eV is, since a potential learns few cells that are so squeezed.", "In the supercell the potential has 1.38 eV for the saddle that limits its own easiest path, and on the same structures, with no atom moved, a second potential, PET-OMat, has 1.24 eV."]}, "run_times": {"this_property": ["The learned potential PET-MAD, relaxations and nudged elastic bands for a vacancy's hops, then single points of the smaller cell in PET-OMat (63 atoms, at least 3 paths, minima and saddles relaxed again with 319 atoms): 11 min on 16 vCPUs (AMD EPYC).", "The learned potential PET-MAD, finite-difference Hessian to precondition DFT's steps, 2 runs (63 atoms): 37 to 43 s each on 4 vCPUs (Intel Xeon).", "r²SCAN single point, 4 runs (63 atoms, 1 k-point, charged cell): 14 to 20 s each on 4 vCPUs (AMD EPYC), summing to 68 s.", "Together these used 3.2 vCPU-hours."]}}